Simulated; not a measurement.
{"formula": "Na2YInO4", "space_group": "P2/m", "property": "refractive index and optical absorption", "method": {"name": "r²SCAN by independent particles, moved to HSE06's gap, without excitons, local fields, phonons or spin–orbit coupling", "program": "dft", "known_error": "In our tests on 54 crystals with direct gaps over 1.2 eV, it missed the refractive index measured below the gap by 3% on average, while Abbe numbers were about a quarter too high, and absorption near the edge was often only half the measured."}, "notes": ["The remaining notes are on the crystal's structure and ground state.", "The gap in r²SCAN is typically 20 to 30% too narrow, by our tests."], "structure": {"cell": {"a": 5.71, "b": 3.33, "c": 5.828, "beta": 109.32}, "sites": [["Na", "1a", 0, 0, 0], ["Na", "1e", 0.5, 0.5, 0], ["Y", "1f", 0, 0.5, 0.5], ["In", "1g", 0.5, 0, 0.5], ["O", "2m", 0.2423, 0, 0.7159], ["O", "2n", 0.2696, 0.5, 0.2847]], "relaxed_in": "r²SCAN", "starting_structure": "a calculated one from the Alexandria database"}, "values": {"refractive_index_at_long_wavelengths": 1.84, "electronic_permittivity": 3.37, "refractive_index_at_589_nm": 1.87, "refractive_index_at_589_nm_by_polarisation": {"perpendicular to the ab plane": 1.82, "along a": 1.89, "along b": 1.91}, "birefringence_at_long_wavelengths": 0.085, "birefringence_at_589_nm": 0.091, "abbe_number": 33, "onset_of_direct_absorption_at_1_per_μm_eV": 4.24, "onset_above_band_gap_eV": 0.13, "onset_of_direct_absorption_at_10_per_μm_eV": 5.11, "direct_absorption_at_589_nm_per_μm": 0, "efficiency_of_an_ideal_solar_cell_0.5_μm_thick_by_direct_absorption_percent": 0.0}, "ground_state": {"method": "r²SCAN", "program": "dft", "energy_above_hull_meV_per_atom": 33, "magnetic_order": "none"}, "notes_on_the_results": {"notes": ["Every transition is moved up by 0.92 eV, which makes the least direct gap 4.21 eV, as in HSE06. The band gap in HSE06 is 4.11 eV, and without phonons nothing is absorbed between the two.", "The transition across r²SCAN's least direct gap, at Γ, is allowed: its Kane energy 2|p|²/m is 3.31 eV, as a mean over polarisations. That is summed over the 2 transitions within about 0.03 eV of the lowest.", "Some polarisation reaches 1 per μm at 4.23 eV, and at 4.38 eV all of them do, a spread of 0.16 eV. The first polarisation lies nearly perpendicular to the bc plane and the last nearly perpendicular to the ab plane, 89° apart.", "Up to 11 eV, the mean ε₂, smoothed by 0.1 eV, has peaks of 2.8 at 7.1 eV, 3.9 at 8.2 eV and 4.7 at 9.1 eV.", "The onsets share the error of HSE06's gap. In our tests on crystals other than halides to which it gave 4 to 6 eV, HSE06 missed 14 measured band gaps by 0.4 eV on average, nearly always too narrow, and 28 edges of absorption by as much, either way."]}, "run_times": {"this_property": ["HSE06 single point with band energies (8 atoms, 54 k-points, bands at 8 k-points): 6 s on 16 vCPUs (AMD EPYC).", "r²SCAN single point with independent-particle optics (8 atoms, 144 k-points, 72-point k-mesh for the optics, 62 bands, k·p interpolation between the k-points): 55 s on 4 vCPUs (Intel Xeon).", "r²SCAN single point with independent-particle optics (8 atoms, 144 k-points, 1 k-point for the optics, 18 empty bands): 27 s on 4 vCPUs (Intel Xeon).", "Together these used 7.1 vCPU-minutes."]}}